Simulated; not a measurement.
{"formula": "Zr4SnSbN2", "space_group": "P-6m2", "property": "optical response and colour of a metal", "method": {"name": "r²SCAN", "program": "dft", "known_error": "In our tests on 21 metals, its reflectance near 633 nm missed the measured one by 4 percentage points in the median, but by 19 to 28 in copper, TiN and AuAl₂, and in an earlier test by 38 in VN."}, "notes": ["The spectrum is that of independent particles, without local fields or spin–orbit coupling. The free electrons' damping isn't calculated, but taken as 0.1 eV. The transitions between bands are smeared by 0.1 eV, and their lifetimes, which would smooth peaks and dips, are left out.", "A reflectance is a flat surface's at normal incidence, and the colour is that of its mirror reflection in daylight. They and ε are means over polarisations. The film is free-standing and has that mean ε, and the sunlight is AM1.5G. The sphere is far smaller than the wavelength, and a value for a range is a mean over photon energy.", "The lowest plasmon is taken as the first energy at which ε₁ rises through zero with an ε₂ under 2, or under 5 if that zero is sharp. The strongest peak of energy loss can lie far higher. Over 8 eV ε₁ often grazes zero, so the plasmon can be many eV wide, and another zero could have counted. Its energy hasn't been tested against measurement."], "structure": {"cell": {"a": 3.403, "c": 13.896}, "sites": [["Zr", "2g", 0, 0, 0.3412], ["Zr", "2h", "1/3", "2/3", 0.1695], ["Sn", "1a", 0, 0, 0], ["Sb", "1d", "1/3", "2/3", 0.5], ["N", "2i", "2/3", "1/3", 0.2547]], "relaxed_in": "r²SCAN", "starting_structure": "a calculated one from the Open Quantum Materials Database"}, "values": {"unscreened_plasma_energy_of_free_electrons_eV": 4.72, "least_unscreened_plasma_energy_over_polarisations_eV": 3.31, "polarisation_of_plasmon_and_onset": "across c", "lowest_plasmon_eV": 15.76, "interband_onset_eV": null, "reflectance_percent": {"450 nm": 54, "550 nm": 56, "633 nm": 53, "650 nm": 53}, "permittivity_at_633_nm": {"ε1": 0.81, "ε2": 20}, "interband_ε2": {"0.5 eV": 43, "0.75 eV": 45, "1 eV": 34, "1.25 eV": 30, "1.5 eV": 22, "2 eV": 20, "3 eV": 14, "5 eV": 7.3}, "colour_CIELAB": {"L*": 79, "a*": -2, "b*": 1, "C*": 2}, "sunlight_absorbed_by_an_opaque_piece_percent": 40, "daylight_through_a_10_nm_film_percent": 22, "width_of_hyperbolic_range_eV": 0.0, "absorption_of_a_small_sphere_in_water_um2_per_um3": {"400 to 700 nm": 15, "700 to 1350 nm": 5.5}, "mean_interband_ε2_from_800_to_2500_nm": 35}, "ground_state": {"method": "r²SCAN", "program": "dft", "energy_above_hull_meV_per_atom": 114, "magnetic_order": "none"}, "notes_on_the_results": {"notes": ["The free electrons' plasma energy is 4.72 eV (5.3 across c and 3.3 along c). The plasmon is given for light polarised across c, where the crystal conducts best. That polarisation's ε₁ first rises through zero at 5.22 eV, but with an ε₂ of 6.3 that is too damped to count as a plasmon. The lowest zero that is sharp, or has little loss, is the plasmon at 15.76 eV.", "Up to 8 eV, the mean ε₂ of the transitions between bands has a local peak of 8.7 at 6.9 eV. For light polarised across c, the ε₂ of the transitions between bands is already over 1 at 0.3 eV, the lowest energy that is looked at, so no onset is given. A clear window, in which it stays under 1 just above the plasmon, is looked for only where the plasmon lies under 5 eV.", "At 633 nm, by axis, ε is −1.9 + 21i across c and 6.2 + 18i along c. Depending on the polarisation, it reflects 56% across c and 47% along c, a contrast of 9 points.", "The absorption of a small sphere of it in water has no strong, clear peak between 0.5 and 5 eV, but rises to 61 μm² per μm³ by 5 eV. The sphere's plasmon needs ε₁ near −3.5 and a small ε₂.", "From 1.48 eV to 2.57 eV, ε₁ is negative for one polarisation and positive for another, and that is the widest of several such stretches. But to count as hyperbolic it has to be larger in size than ε₂ in both, and no such range is 0.05 eV wide. Within that stretch it comes nearest at 2.24 eV, where ε is −4.9 + 19i across c and 5.7 + 22i along c."]}, "run_times": {"this_property": ["r²SCAN single point with independent-particle optics (8 atoms, 676 k-points, 108 bands, k·p interpolation between the k-points): 57 s on 4 vCPUs (AMD EPYC)."]}}